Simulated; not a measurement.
{"formula": "Sr2MnTeO6", "space_group": "P2_1/c", "property": "band gap", "method": {"name": "HSE06, without phonons or spin–orbit coupling, but for the values that name the coupling", "program": "dft", "known_error": "In our tests on eight chalcogenides of divalent manganese, HSE06 missed the measured gap by 0.3 eV on average, and was about 1 eV too narrow in the one oxide."}, "notes": ["Excitations within a partly filled d shell can absorb light far below this gap.", "That is with the moments along c, and is only an estimate, since a magnet's band edges may be other states in the two methods.", "The remaining notes are on the crystal's structure and ground state.", "r²SCAN+U can choose the wrong magnetic order, or give one to a crystal that really has none."], "structure": {"cell": {"a": 5.704, "b": 5.691, "c": 9.842, "beta": 125.31}, "sites": [["Sr", "4e", 0.2541, 0.0224, 0.75], ["Mn", "2a", 0, 0, 0], ["Te", "2d", 0.5, 0, 0.5], ["O", "4e", 0.2035, 0.0099, 0.2633], ["O", "4e", 0.2678, 0.71, 0.0309], ["O", "4e", 0.3247, 0.2347, 0.0319]], "relaxed_in": "r²SCAN+U (U = 1.7 eV on Mn)", "starting_structure": "a calculated one from the Materials Project"}, "values": {"band_gap_eV": 2.57, "gap_type": "direct", "valence_top_at": "Γ", "conduction_bottom_at": "Γ", "least_direct_gap_eV": 2.57, "band_gap_with_spin_orbit_eV": 2.58, "sizes_of_the_largest_moments_within_atomic_spheres_μB": {"Mn": 4.21}}, "ground_state": {"method": "r²SCAN+U", "program": "dft", "energy_above_hull_meV_per_atom": 0, "band_gap_eV": 1.78, "band_gap_with_spin_orbit_eV": 1.79, "magnetic_order": "antiferromagnetic"}, "notes_on_the_results": {"notes": ["The gap with spin–orbit coupling is HSE06's, plus the 0.01 eV that the coupling adds to the gap in r²SCAN+U on this structure."]}, "run_times": {"this_property": ["HSE06 single point with band energies (20 atoms, 36 k-points, bands at 4 k-points, spin-polarised): 49 s on 16 vCPUs (AMD EPYC)."]}}